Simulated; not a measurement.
{"film": "amorphous InGaZnO₄ of low density (5.24 g/cm³)", "defect": "an oxygen vacancy", "method": "Plane-wave PAW DFT in VASP 6.6.1, with the potentials In_d, Ga_d_GW, Zn, O and H, at 450 eV, in a periodic amorphous cell of about 72 metal atoms, made self-consistent at the one k-point (¼, ¼, ¼). Each run begins with a rough one in PBEsol, which in a charged cell gives a BRMIX warning, as it starts from neutral atoms. Every run is a single point at a structure that r²SCAN relaxed in our DFT code, in a cell that a learned potential had quenched. A defect's structure is a minimum from a search about one site. It needn't be the lowest there, nor its charge the stable one. The cell has one defect for about 100 O, and a uniform background cancels any charge. Its O are matched to the perfect film's by the least movement, which also names any vacant site, and a distance from the defect is from the nearest of that site and its H. r²SCAN and LAK are meta-GGAs, and HSE06 is a screened hybrid. A quadrupole coupling, as NMR sees it, is C_Q = eQV_zz/h, where V_zz is the largest principal value in size of the electric field gradient at the nucleus, with the atoms at rest and no spin. η is that tensor's asymmetry, from 0 to 1, and near 1 the sign of C_Q means little. Q is 2.85783 for ²H, −25.58 for ¹⁷O, 772 for ¹¹⁵In, 107 for ⁷¹Ga and 122 for ⁶⁷Zn, in mb (Pyykkö, Mol. Phys. 116, 1328, 2018), the last good to 8%. The cores are frozen, so their polarisation is left out. The atoms described are any H, any hydroxyl's O, the nearest metal to any H on metal and, where electrons are trapped, the nearby metal or pair of metals whose spheres gain most s electrons in r²SCAN. Beside an H, those must also match the metals that hold the electrons in our DFT code. If that leaves no O or no metal, the most changed one is added, which is that within 4 Å whose 1s level the defect moves most, up or down. In, Ga and Zn count as bonded to O within 2.65, 2.35 and 2.5 Å, and to H within 2.45, 2.2 and 2.25, and H to O within 1.3.", "film's_making": "The film is modelled by 8 cubic, periodic and stoichiometric cells of 168 atoms, with no surface and no hydrogen of their own. A learned potential cooled each from a melt, at 10 K/ps from 1,900 to 700 K, in a swollen box that it then released, which left it less dense, with wider voids. r²SCAN relaxed the cells to zero pressure, though a cube keeps a shear stress of about 1 GPa, and aged them: it put a vacancy (neutral, and +2) or a proton at each O, or a hydride beside each metal atom, relaxed, undid that and relaxed again, and kept any form that was over 0.04 eV lower with no O–O or metal–metal bond. A wider search can still find lower ones. A sputtered or ALD film isn't made so, and its structure may differ.", "known_errors": "Against PySCF's r²SCAN with all electrons in 11 small molecules, the gradients at In, Ga and Zn were on average 10 to 12% too small with the usual potentials, and 2 to 4% with semicore ones, which free the next s and p shells. With either they were about 4% too small at O, and 3% too large at H. In four cells of amorphous InGaZnO₄, semicore potentials raised In's by 10%, Ga's by 9% and Zn's by 4%. No value here is corrected for that. In five defects' cells with the usual potentials, a cutoff of 600 eV or four k-points moved an element's in r²SCAN by under 1% on average. No larger cell was tried, and no second code has repeated a film.", "lab_check": "Against seven measured couplings of Zn, Ga and O in crystalline oxides and hydroxides, r²SCAN's median miss was 20%, which misses our bar of 15%, LAK's 20% and HSE06's 18%. r²SCAN's were 20 to 26% too small at three Ga, 43% at the one Zn, and up to 17% too large at three O. With semicore potentials, which we tried afterwards, its median miss was 18%. We found none at In or H, or in a film.", "series": "Quadrupole couplings: oxygen vacancies in amorphous InGaZnO₄ of low density (5.24 g/cm³)", "cell": {"name": "cell 4, site 124", "atoms_with_no_defect": "In24 Ga24 Zn24 O96", "side_Å": 13.5, "film's_density_g/cm³": 5.24}, "charge": "+2", "metals_about_the_vacant_site_in_the_perfect_film": "In2Zn2", "atoms_within_4_Å_of_the_defect_or_described_below,_by_their_numbers_in_this_cell,_xyz_in_Å": "the vacant site: 0.00 0.00 0.00; Zn 51: 0.56 2.15 0.74; In 0: -2.36 0.06 0.92; O 77: -1.19 1.67 1.56; O 134: 1.65 0.98 2.02; O 131: -2.09 -2.02 0.63; O 166: 0.90 -2.74 0.98; Zn 52: 0.16 -1.01 -2.89; O 132: -0.35 -1.32 2.84; O 136: 0.97 0.66 -3.10; O 97: 2.31 2.38 -0.27; Ga 40: -0.79 -2.73 1.73; In 1: 1.79 -1.44 2.43; O 88: 0.19 -2.71 -2.09; O 162: -1.86 -1.15 -2.82; O 157: -3.53 0.51 -0.72; In 2: 2.67 1.33 -2.10; O 161: -0.31 3.74 -0.02; Ga 24: -2.95 0.26 -2.46; In 6: 3.59 1.20 1.13; In 21: 1.60 -3.55 -0.87", "nuclei": [{"nucleus": "¹⁷O of atom 131", "is": "the most changed O within 4 Å", "neighbours_(and_how_many_O_each_metal_has)": "Ga at 1.84 Å (4 O), In at 2.11 Å (5 O), In at 2.12 Å (4 O)", "from_the_defect_Å": 2.98, "in_the_perfect_film": "Ga at 1.83 Å (4 O), In at 2.05 Å (5 O), In at 2.18 Å (6 O)", "moved_from_there_Å": 0.14, "in_the_perfect_film_in_r²SCAN": {"C_Q_MHz": 5.23, "η": 0.06}, "C_Q_MHz": {"r²SCAN": 5.8, "LAK": 5.36, "HSE06": 6.04}, "η": {"r²SCAN": 0.31, "LAK": 0.35, "HSE06": 0.3}}, {"nucleus": "⁶⁷Zn of atom 51", "is": "the most changed metal within 4 Å", "neighbours": "O at 1.96, 1.99, 2.03 and 2.05 Å; nearest metal In at 3.16 Å", "from_the_defect_Å": 2.34, "in_the_perfect_film": "O at 2.01, 2.03, 2.04, 2.09 and 2.13 Å; nearest metal Zn at 2.94 Å", "moved_from_there_Å": 0.35, "in_the_perfect_film_in_r²SCAN": {"C_Q_MHz": 22.3, "η": 0.55}, "C_Q_MHz": {"r²SCAN": 50.3, "LAK": 51.4, "HSE06": 50.3}, "η": {"r²SCAN": 0.03, "LAK": 0.03, "HSE06": 0.04}}], "other_atoms_within_4_Å": {"columns": "the atom (and its neighbours), its distance from the defect in Å, C_Q in MHz in the perfect film in r²SCAN, the same here in r²SCAN, LAK and HSE06, and η here in r²SCAN", "rows": ["In 0 (4 O, was 6 O) 2.53 -118 174 170 -184 0.98", "O 77 (In2Zn, was In3Zn) 2.58 3.12 4.65 4.27 4.88 0.49", "O 134 (In2GaZn) 2.79 1.98 -1.68 -1.62 -1.73 0.61", "O 166 (In2Ga) 3.05 5.32 5.43 4.97 5.68 0.14", "Zn 52 (4 O) 3.06 14.0 -33.0 -33.1 -35.3 0.66", "O 132 (InGa2, was In2Ga2) 3.15 2.54 3.08 2.81 3.29 0.76", "O 136 (InZn2, was InZn3) 3.31 2.26 4.50 4.22 4.63 0.38", "O 97 (In2Zn2) 3.32 -2.12 2.87 2.79 2.85 0.10", "Ga 40 (4 O) 3.33 21.4 13.7 13.6 14.2 0.22", "In 1 (6 O, was 5 O) 3.34 315 309 304 327 0.71", "O 88 (InZn2) 3.42 4.35 5.44 5.00 5.63 0.08", "O 162 (GaZn3) 3.57 -2.92 -3.43 -3.22 -3.60 0.15", "O 157 (InGaZn) 3.64 5.85 6.29 5.77 6.50 0.18", "In 2 (5 O) 3.65 167 -131 -129 -139 0.60", "O 161 (In2Zn, was In2Zn2) 3.75 3.50 5.70 5.08 6.00 0.33", "Ga 24 (4 O) 3.85 14.0 15.7 15.7 16.3 0.72", "In 6 (5 O) 3.95 -244 222 219 236 0.97", "In 21 (5 O) 3.99 213 199 196 209 0.49"]}, "run_times": ["r²SCAN ground state, with core levels and field gradients, in VASP, 2 runs (167 to 168 atoms): 478 to 655 s each on 16 vCPUs (AMD EPYC, Intel Xeon).", "LAK ground state, with core levels and field gradients, in VASP (167 atoms): 662 s on 16 vCPUs (Intel Xeon).", "HSE06 ground state, with core levels and field gradients, in VASP (167 atoms): 2,684 s on 16 vCPUs (Intel Xeon)."]}